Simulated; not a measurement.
{"formula": "Rb2PbI2Br2", "space_group": "I4/mmm", "property": "electric field gradients and quadrupole couplings", "method": {"name": "r²SCAN+rVV10", "program": "dft", "known_error": "In our tests on 74 crystals, 83 quadrupole couplings of various elements lay typically 10% from the measured ones, and within 25% four times in five, though small ones can be far off."}, "notes": ["The gradients are for atoms at rest. Vzz is the tensor's principal value of largest size. A coupling is the size of eQVzz/h, for the isotope's tabulated quadrupole moment Q (Stone, IAEA, INDC(NDS)-0833, 2021).", "Spin–orbit coupling is left out, which can move the gradients at and beside Pb and I. In our tests it moved some heavy elements' by next to nothing, and Bi's in Bi₂Se₃ by over half.", "We haven't compared a gradient at Pb with measurement, so the known error doesn't cover it.", "The remaining notes are on the crystal's structure and ground state.", "Without spin–orbit coupling, the gap in r²SCAN+rVV10 of a halide of Tl or Pb is typically about 10% too narrow.", "With spin–orbit coupling a gap in r²SCAN+rVV10 is usually too narrow, so it needn't be nearer the real one than the gap without."], "structure": {"cell": {"a": 5.818, "c": 18.37}, "sites": [["Rb", "4e", 0, 0, 0.3687], ["Pb", "2a", 0, 0, 0], ["I", "4e", 0, 0, 0.1731], ["Br", "4c", 0, 0.5, 0]], "relaxed_in": "r²SCAN+rVV10", "starting_structure": "a calculated one from the Alexandria database"}, "values": {"sites": {"Rb": {"Vzz_1e21_V_per_m2": -1.02, "asymmetry": 0.0, "isotope": "87Rb", "quadrupole_coupling_size_MHz": 3.3, "highest_NQR_line_MHz": 1.65}, "Pb": {"Vzz_1e21_V_per_m2": -9.5, "asymmetry": 0.0}, "I": {"Vzz_1e21_V_per_m2": 15.9, "asymmetry": 0.0, "isotope": "127I", "quadrupole_coupling_size_MHz": 264, "highest_NQR_line_MHz": 79.2}, "Br": {"Vzz_1e21_V_per_m2": 17.5, "asymmetry": 0.33, "Vzz_axis": "at right angles to c (towards a neighbouring Pb)", "isotope": "79Br", "quadrupole_coupling_size_MHz": 130, "highest_NQR_line_MHz": 66.4}}}, "ground_state": {"method": "r²SCAN+rVV10", "program": "dft", "energy_above_hull_meV_per_atom": 49, "magnetic_order": "none"}, "notes_on_the_results": {"notes": ["By Löwdin's projections, Br's p orbital along the axis of Vzz holds 1.67 electrons, and the two across it 1.93 each on average. These counts move charge from anions to cations, so they compare only between sites with like neighbours, and to about 0.03 electron. In our tests such counts followed large changes of a gradient, but not always those of about 10%."]}, "run_times": {"this_property": ["r²SCAN+rVV10 single point with electric field gradients (7 atoms, 147 k-points): 19 s on 4 vCPUs (Intel Xeon).", "r²SCAN+rVV10 single point (7 atoms, 147 k-points): 26 s on 4 vCPUs (Intel Xeon).", "Together these used 3.0 vCPU-minutes."]}}